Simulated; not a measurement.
{"formula": "Sc2VO4(AsO4)", "space_group": "I-4m2", "property": "band gap", "method": {"name": "HSE06, without phonons or spin–orbit coupling, but for the values that name the coupling", "program": "dft"}, "structure": {"cell": {"a": 6.753, "c": 6.119}, "sites": [["Sc", "2a", 0, 0, 0], ["Sc", "2c", 0, 0.5, 0.25], ["V", "2b", 0, 0, 0.5], ["As", "2d", 0, 0.5, 0.75], ["O", "8i", 0.1915, 0, 0.6806], ["O", "8i", 0.3123, 0, 0.0687]], "relaxed_in": "r²SCAN", "starting_structure": "a calculated one, made by putting other elements into a structure from the Materials Project or the Crystallography Open Database and relaxing it with the learned potential PET-OMat"}, "values": {"band_gap_eV": 4.77, "gap_type": "direct", "valence_top_at": "Γ", "conduction_bottom_at": "Γ", "least_direct_gap_eV": 4.77, "band_gap_with_spin_orbit_eV": 4.77}, "ground_state": {"method": "r²SCAN", "program": "dft", "energy_above_hull_meV_per_atom": 1, "band_gap_eV": 3.55, "magnetic_order": "none"}, "notes_on_the_results": {"notes": ["Spin–orbit coupling doesn't change the gap in r²SCAN on this structure, and so is taken not to change HSE06's."], "on_the_method": {"known_error": "In our tests on 35 oxides of early transition metals to which it gave over 4 eV, HSE06's gap was always wider than the measured one, mostly an edge of absorption, by 1.0 eV on average."}}, "run_times": {"this_property": ["HSE06 single point (12 atoms, 32 k-points): 7 s on 16 vCPUs (AMD EPYC).", "r²SCAN+SOC single point with band energies (12 atoms, 4×4×4 k-mesh, with a search for the band edges over many further k-points): 11 s on 16 vCPUs (AMD EPYC).", "Together these used 4.8 vCPU-minutes.", "Of these, the runs added for a study of the band edges with spin–orbit coupling (methods run: r²SCAN+SOC) used 2.9 vCPU-minutes.", "A calculation may also rest on runs that weren't added for it."]}}